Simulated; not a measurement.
{"formula": "Ba2ScAlTe5", "space_group": "Cmc2_1", "property": "Bader charges", "method": {"name": "r²SCAN+rVV10, with Bader's analysis of the density", "program": "our DFT code", "known_error": "In our tests on over 100 crystals, our DFT code's and VASP's mean charges of an element differed by 0.01 e in the median, and by about 0.3 e at most, in perchlorates, where our DFT code's match a calculation with all the electrons."}, "notes": ["Sites are numbered by element in the order of the structure's list, and are given only where an element's atoms differ by 0.05 e or more.", "A Bader charge is not an oxidation state: in a salt it's usually smaller, and in an alloy it also counts how the atoms share the space.", "Our own script averages the atoms' charges, and gives any maximum of the density on a bond between two like atoms of a non-metal or metalloid to those atoms.", "The values leave out spin–orbit coupling.", "The remaining notes are on the crystal's structure and ground state.", "The gap in r²SCAN+rVV10 is typically 20 to 30% too narrow, by our tests.", "With spin–orbit coupling a gap in r²SCAN+rVV10 is usually too narrow, so it needn't be nearer the real one than the gap without."], "structure": {"cell": {"a": 4.408, "b": 19.972, "c": 14.038}, "sites": [["Ba", "4a", 0, 0.1219, 0], ["Ba", "4a", 0, 0.1288, 0.3675], ["Sc", "4a", 0, 0.2065, 0.6626], ["Al", "4a", 0, 0.4367, 0.2573], ["Te", "4a", 0, 0.0496, 0.6493], ["Te", "4a", 0, 0.2952, 0.0271], ["Te", "4a", 0, 0.3093, 0.3109], ["Te", "4a", 0, 0.3479, 0.6819], ["Te", "4a", 0, 0.5004, 0.4161]], "relaxed_in": "r²SCAN+rVV10", "starting_structure": "a calculated one from the Alexandria database"}, "values": {"mean_charges_e": {"Ba": 1.41, "Sc": 1.71, "Al": 1.97, "Te": -1.3}, "charges_of_unlike_sites_e": {"Te1": -1.32, "Te2": -1.23, "Te3": -1.35, "Te4": -1.25, "Te5": -1.34}, "mean_basin_volumes_Å3": {"Ba": 28.2, "Sc": 12.3, "Al": 8.6, "Te": 46.3}}, "ground_state": {"method": "r²SCAN+rVV10", "program": "our DFT code", "energy_above_hull_meV_per_atom": 7, "magnetic_order": "none"}, "run_times": {"this_property": ["Our DFT code, r²SCAN+rVV10 single point with Bader charges (18 atoms, 80 k-points): 28 s on 16 vCPUs (AMD EPYC)."]}}